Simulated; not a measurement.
{"formula": "Cs4NpF10", "space_group": "I4/m", "property": "Bader charges", "method": {"name": "r²SCAN+U (U = 1 eV on Np), with Bader's analysis of the density", "program": "our DFT code", "known_error": "In our tests on over 100 crystals, our DFT code's and VASP's mean charges of an element differed by 0.01 e in the median, and by about 0.3 e at most, in perchlorates, where our DFT code's match a calculation with all the electrons."}, "notes": ["Sites are numbered by element in the order of the structure's list, and are given only where an element's atoms differ by 0.05 e or more.", "A Bader charge is not an oxidation state: in a salt it's usually smaller, and in an alloy it also counts how the atoms share the space.", "Our own script averages the atoms' charges, and gives any maximum of the density on a bond between two like atoms of a non-metal or metalloid to those atoms.", "The values leave out spin–orbit coupling.", "The remaining notes are on the crystal's structure and ground state.", "The ground state's moments on neptunium are the spins alone, without the orbital moments that spin–orbit coupling brings. The real moments on neptunium, and their order, may be quite different, or they may vanish.", "r²SCAN+U can choose the wrong magnetic order, or give one to a crystal that really has none."], "caution": "The crystal's structure or ground state is in some doubt; see the notes after the results.", "values": {"mean_charges_e": {"Cs": 0.93, "Np": 3.21, "F": -0.69}, "charges_of_unlike_sites_e": {"F1": -0.86, "F2": -0.65}, "mean_basin_volumes_Å3": {"Cs": 36.7, "Np": 13.2, "F": 16.3}}, "structure": {"cell": {"a": 10.209, "c": 6.766}, "sites": [["Cs", "8h", 0.1952, 0.4068, 0], ["Np", "2a", 0, 0, 0], ["F", "4d", 0, 0.5, 0.25], ["F", "16i", 0.0824, 0.1484, 0.1811]], "relaxed_in": "r²SCAN+U (U = 1 eV on Np)", "starting_structure": "a calculated one from the Alexandria database"}, "ground_state": {"method": "r²SCAN+U", "program": "our DFT code", "energy_above_hull_meV_per_atom": 0, "magnetic_order": "ferromagnetic", "kind_of_order_is_decided_in_this_method": false}, "notes_on_the_results": {"notes": ["The basins leave out 8% of the cell, where the density is under 0.001 electrons per bohr³.", "The remaining notes are on the crystal's structure and ground state.", "The magnetic order is undecided, since the lowest states are too close to rank with confidence."]}, "run_times": {"this_property": ["Our DFT code, r²SCAN+U single point with Bader charges (15 atoms, 108 k-points, spin-polarised): 27 s on 16 vCPUs (Intel Xeon)."]}}